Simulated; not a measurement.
{"formula": "CoPO4", "space_group": "Pna2_1", "property": "band gap", "method": {"name": "HSE06, without phonons or spin–orbit coupling", "program": "dft", "known_error": "In our tests on 44 magnetic insulators of 3d metals, HSE06 missed the measured gap, mostly an edge of absorption, by 0.7 eV on average, and was usually too wide."}, "notes": ["Excitations within a partly filled d shell can absorb light far below this gap.", "Coordinates of k are in the reciprocal axes of the conventional cell.", "The remaining notes are on the crystal's structure and ground state.", "r²SCAN+U can choose the wrong magnetic order, or give one to a crystal that really has none."], "caution": "The crystal's structure or ground state is in some doubt; see the notes after the results.", "values": {"band_gap_eV": 3.18, "gap_type": "direct", "valence_top_at": "zone-boundary point k = (0, 0, 0.5)", "conduction_bottom_at": "zone-boundary point k = (0, 0, 0.5)", "least_direct_gap_eV": 3.18, "sizes_of_the_largest_moments_within_atomic_spheres_μB": {"Co": 2.97, "O": 0.14}}, "measured": ["Measured on CoPO4 (Pnma): ordered moment 3.1 μB (for Co, neutron powder diffraction)."], "structure": {"cell": {"a": 10.265, "b": 7.565, "c": 5.016}, "sites": [["Co", "4a", 0.1055, 0.1926, 0], ["P", "4a", 0.172, 0.9646, 0.4915], ["O", "4a", 0.0715, 0.8164, 0.5468], ["O", "4a", 0.1363, 0.1337, 0.6427], ["O", "4a", 0.176, 0.0043, 0.1919], ["O", "4a", 0.1934, 0.3963, 0.0791]], "relaxed_in": "r²SCAN+U (U = 2.3 eV on Co)", "starting_structure": "a calculated one from the Materials Project"}, "ground_state": {"method": "r²SCAN+U", "program": "dft", "energy_above_hull_meV_per_atom": 69, "band_gap_eV": 1.79, "magnetic_order": "antiferromagnetic"}, "notes_on_the_results": {"notes": ["The remaining notes are on the crystal's structure and ground state.", "Another structure of this formula, one from the Materials Project in space group Cmcm, lies 54 meV per atom below the crystal.", "Another structure of this formula, one from the Materials Project in space group Pnma, lies 47 meV per atom below the crystal."]}, "run_times": {"this_property": ["HSE06 single point with band energies (24 atoms, 16 k-points, bands at 4 k-points, spin-polarised): 97 s on 16 vCPUs (Intel Xeon)."]}}